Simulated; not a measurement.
{"step": "CF4* → CF3* + F*", "face": "Rh(211)", "about": "Part of a network of reactions for the thermal atomic layer deposition of Rh on itself. The slab was cut from the crystal at rev-vdW-DF2's lattice (a = 3.811 Å), and is 8.4 Å thick, with its lowest 50% of atoms held. It has (111) terraces three atoms wide, between (100) steps. In rev-vdW-DF2's tests of this slab with Cl, CO and an adatom, a finer k-mesh than the energies' moved an energy of adsorption by up to 0.02 eV (1.3%), a wider cell (where the site was the same) by 0.006 eV (0.4%), and more held layers by 0.03 eV (1.7%), where the percentages are of those energies' mean size. The clean slab has no moment in rev-vdW-DF2, but r²SCAN+rVV10 has a magnetic state that is 2 meV an atom lower, which isn't used.", "method": "Plane-wave PAW DFT in our DFT code. rev-vdW-DF2 made the structures and vibrations, from starts that learned potentials proposed, and r²SCAN+rVV10, optB88-vdW and RPBE are single points on those structures. optB88-vdW is close kin to rev-vdW-DF2, so their agreement shows little, and RPBE has no dispersion, so it binds large fragments too weakly. A star marks what is adsorbed. Each fragment is alone in its cell on a clean face, where a film that grows is crowded and rough. Energies are electronic, with no zero-point energy unless they say so. The slab is Rh72, with its lowest 36 atoms held, in a cell of 1.07 nm² by 27.5 Å, with a dipole correction. Its k-mesh is 2×2 shifted for structures and 3×3 for energies, which are extrapolated from a Gaussian smearing of 0.2 eV. Each energy had a search for lower electronic states. rev-vdW-DF2's also tested for a magnet, and the other methods have spin only where it found one. Wavenumbers are with the slab held still, so by the reduced mass the stretch of a bond to one of its atoms is too low, by up to about half where that atom is much the lighter. Reactants and products are each at their lowest found, and apart, from runs that aren't among those timed here. Free molecules and solids were relaxed in rev-vdW-DF2 too, in cells and meshes of their own, and each method has one cutoff for them and the slab. Atoms count as bonded within 1.22 times the sum of their covalent radii plus 0.1 Å, and hollows of different stacking aren't told apart.", "search": "The learned potential PET-MAD began 18 scans and 40 guesses with the bonds half made, and refined the lowest, which it also tried at 24 other places. Another learned potential climbed from 32 copies of the lowest tops. DFT tried 3 of the lowest paths, and a lower one may exist. Moves between sites and conformers are taken to be faster than the step. One calculator jumped between all these structures, which is the likely cause of any warning on its trajectory's energy.", "known_errors": ["Against 15 barriers of small molecules on Ru, Rh, Ir and NiAl, derived from measurements (three are those of functionals that match molecular beams, one of them RPBE), the mean absolute error was 0.41 eV (46% of the mean size) in rev-vdW-DF2, 0.50 (55%) in r²SCAN+rVV10, 0.35 (39%) in optB88-vdW and 0.16 (18%) in RPBE. On average rev-vdW-DF2 put the 7 from the gas 0.56 eV (77%) too low, the 5 splittings on the surface 0.29 eV (31%) too low and the 3 recombinations 0.28 eV (22%) too high. In rev-vdW-DF2, 29 differences between them of over 0.2 eV (0.87 on average) were 58% off, and 86% had the right sign. So rev-vdW-DF2 missed our pass mark (0.2 eV and 25%, with differences under 50% off and 85% right in sign). RPBE met it. Trends between faces are barely tested. No measured case had a halogen, a precursor or a large ligand, or was on Mo or a silicide.", "A random 162 steps were searched again on PET-MAD alone, about three times as hard and from another seed. In rev-vdW-DF2 its top was over 0.1 eV lower (about 14% of a typical barrier) in 24, and that much higher in 11. Only 10 of the lower ones were converged saddles that lead to the products, and those were at most 0.5 eV lower.", "As a test of the program alone, VASP made r²SCAN+rVV10 single points on the same structures for 1099 steps of smaller fragments without spin. Its barriers differed from our DFT code's by a mean 0.004 eV (0.6% of their mean size), and by at most 0.03."], "outcome": "The top is a saddle that was converged on DFT's forces, with a negative curvature along its mode. DFT relaxations from its two sides gave the structures before and after it. Those could stop at 0.05 eV/Å, so either may be a shelf and no true minimum.", "top_above_the_reactants_eV": {"rev-vdW-DF2": 1.57, "r²SCAN+rVV10": 1.83, "optB88-vdW": 1.53, "RPBE": 1.54, "range": "0.30 eV, 19% of their mean size (0.30 eV without RPBE)"}, "top_above_the_free_molecule_eV": {"rev-vdW-DF2": 1.4, "optB88-vdW": 1.27, "RPBE": 1.63, "signs": "agree"}, "reaction_energy_eV": {"rev-vdW-DF2": -0.79, "r²SCAN+rVV10": -0.95, "optB88-vdW": -0.84, "RPBE": -0.47, "range": "0.48 eV, 63% of their mean size (0.16 eV without RPBE)", "signs": "agree"}, "rates": {"about": "By transition-state theory, at kT/h over the highest in free energy of the top and the two sides, with no tunnelling, diffusion or count of equivalent paths. Where two fragments meet, a constant is per site, and is to be multiplied by both coverages. The adsorbate's atoms vibrate harmonically on a rigid slab, with imaginary modes and those under 50 cm⁻¹ raised to that, which understates the entropy of what is loosely bound.", "°C": [200, 300, 400], "forward": {"rev-vdW-DF2_zero_point_change_to_the_top_eV": -0.09, "rev-vdW-DF2_prefactor_over_the_top_at_300_°C_per_s": "1.0e+13", "log10_rate_constant_per_s": {"rev-vdW-DF2": [-2.9, 0.0, 2.0], "r²SCAN+rVV10": [-5.6, -2.3, 0.1], "optB88-vdW": [-2.4, 0.4, 2.3], "RPBE": [-2.5, 0.3, 2.3], "range": [3.2, 2.7, 2.2], "range_without_RPBE": [3.2, 2.7, 2.2]}}, "backward": {"rev-vdW-DF2_zero_point_change_to_the_top_eV": -0.01, "rev-vdW-DF2_prefactor_over_the_top_at_300_°C_per_s": "4.4e+13", "log10_rate_constant_per_s": {"rev-vdW-DF2": [-11.4, -7.0, -3.9], "r²SCAN+rVV10": [-15.9, -10.7, -7.0], "optB88-vdW": [-11.6, -7.2, -4.0], "RPBE": [-7.7, -4.0, -1.3], "range": [8.2, 6.7, 5.7], "range_without_RPBE": [4.5, 3.7, 3.1]}}, "from_the_gas": {"about": "Of an ideal gas that is trapped at every collision, and then either leaves or takes this step, on 15 sites a nm².", "collisions_per_site_and_s_at_10_Pa": [8600.0, 7800.0, 7200.0], "log10_chance_per_collision": {"rev-vdW-DF2": [-16.0, -13.3, -11.3], "r²SCAN+rVV10": [-17.7, -14.7, -12.5], "optB88-vdW": [-14.7, -12.2, -10.4], "RPBE": [-18.5, -15.3, -13.1], "range": [3.8, 3.1, 2.7], "range_without_RPBE": [3.0, 2.5, 2.1]}}}, "in_rev-vdW-DF2": {"apart": {"CF4*": "no bond to the slab", "F*": "F to 2 Rh", "CF3*": "C to 1 Rh"}, "along_the_path": {"before": {"eV_against_the_top_on_the_structures_mesh": -1.56, "parting_F1–C2_Å": 1.33, "bonded": "no bond to the slab"}, "top": {"eV_against_the_top_on_the_structures_mesh": 0.0, "parting_F1–C2_Å": 2.22, "bonded": "F to 2 Rh"}, "after": {"eV_against_the_top_on_the_structures_mesh": -1.9, "parting_F1–C2_Å": 2.84, "bonded": "F to 2 Rh; C to 1 Rh; F to 1 Rh"}}, "at_the_top": {"bonds_to_the_slab_Å": {"F1–Rh(s)": [2.16, 2.16]}, "own_bonds_Å": {"C2–F3": 1.32, "C2–F4": 1.32, "C2–F5": 1.32}, "bader_charge_e": -0.47, "bader_charges_e": {"F1": -0.61, "C2": 1.99, "F3": -0.62, "F4": -0.61, "F5": -0.62}, "work_function_eV": {"clean": 5.15, "with_it": 5.17}, "d_band_centre_of_the_bonded_atoms_when_clean_eV": -1.59, "moment_of_the_cell_μB": 0.74, "largest_move_of_a_slab_atom_Å": 0.04, "wavenumbers_cm-1": "99i 7 11 16 57 71 110 181 227 492 492 659 914 1214 1215", "structure_Å": "F1 0.00 0.00 1.68; C2 -0.06 -0.26 3.88; F3 -0.99 -1.17 4.11; F4 -0.35 0.90 4.45; F5 1.15 -0.69 4.22; Rh(s) -1.19 0.72 0.03; Rh(s) 0.93 -1.01 0.02"}}, "notes": ["No barrier was sought between the gas and its adsorbed state."], "doubts": ["Some of these results are doubtful; see the notes after them."], "notes_on_the_results": {"doubts": ["The top has a moment, but r²SCAN+rVV10 would make the whole slab a magnet. So that method ran without spin, and its energy includes rev-vdW-DF2's change with spin, of -0.16 eV."]}, "run_times": ["a search for a fragment's poses with the learned potential PET-MAD (77 atoms): 402 s on 16 vCPUs (AMD EPYC).", "a search for a step's saddles with the learned potential PET-MAD (77 atoms): 2,138 s on 16 vCPUs (AMD EPYC).", "rev-vdW-DF2 search for a saddle and its ends in our DFT code, with the learned potential PET-MAD choosing the steps, 3 runs (77 atoms): 835 to 5,098 s each on 16 vCPUs (AMD EPYC, Intel Xeon).", "rev-vdW-DF2 relaxation of a slab in our DFT code (72 atoms): 34 s on 16 vCPUs (AMD EPYC).", "rev-vdW-DF2 single point on a slab in our DFT code, with a search for lower electronic states, 6 runs (72 to 77 atoms): 21 to 1,248 s each on 16 vCPUs (AMD EPYC, Intel Xeon).", "r²SCAN+rVV10 single point on a slab in our DFT code, with a search for lower electronic states, 3 runs (72 to 77 atoms): 139 to 525 s each on 16 vCPUs (AMD EPYC, Intel Xeon).", "optB88-vdW single point on a slab in our DFT code, with a search for lower electronic states, 3 runs (72 to 77 atoms): 38 to 848 s each on 16 vCPUs (AMD EPYC, Intel Xeon).", "RPBE single point on a slab in our DFT code, with a search for lower electronic states, 3 runs (72 to 77 atoms): 29 to 786 s each on 16 vCPUs (AMD EPYC, Intel Xeon).", "searches for saddles and their ends with a learned potential, and not DFT (77 atoms): 66 s on one shared H100.", "rev-vdW-DF2 force constants of an adsorbate by finite differences in our DFT code, 2 runs (77 atoms): 841 to 2,837 s each on 16 vCPUs (Intel Xeon)."]}